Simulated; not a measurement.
{"formula": "Y2Ni4RuGe3", "space_group": "P-4m2", "property": "electric field gradients and quadrupole couplings", "method": {"name": "r²SCAN", "program": "our DFT code", "known_error": "In our tests on 74 crystals, none a known magnet or with a U, 83 quadrupole couplings lay typically 10% from the measured ones, but small ones can be far off, and in four salts with nearly degenerate d orbitals Fe's Mössbauer splittings were mostly 1.6 to 3 times too large."}, "notes": ["The gradients are for atoms at rest. Vzz is the tensor's principal value of largest size. A coupling is the size of eQVzz/h, for the isotope's tabulated quadrupole moment Q (Stone, IAEA, INDC(NDS)-0833, 2021). A site's number counts its element's sites in the structure's order.", "The gradients are those of the magnetic state, whose order, uneven filling of the orbitals or slight distortion can give a site a gradient or an asymmetry that the structure's symmetry forbids. Where it makes a site's atoms differ, the largest is given. An NQR line leaves out the hyperfine field of that order, which would split it.", "The remaining notes are on the crystal's structure and ground state.", "r²SCAN can give a metal moments that are too large, or that the real one lacks, and can choose the wrong order."], "caution": "Some of these results are doubtful; see the notes after them.", "structure": {"cell": {"a": 3.986, "c": 9.924}, "sites": [["Y", "2g", 0, 0.5, 0.2467], ["Ni", "1a", 0, 0, 0], ["Ni", "1b", 0.5, 0.5, 0], ["Ni", "2g", 0, 0.5, 0.6345], ["Ru", "1c", 0.5, 0.5, 0.5], ["Ge", "1d", 0, 0, 0.5], ["Ge", "2g", 0, 0.5, 0.8712]], "relaxed_in": "r²SCAN", "starting_structure": "a calculated one from the Alexandria database"}, "values": {"sites": {"Y": {"Vzz_1e21_V_per_m2": -1.93, "asymmetry": 0.39}, "Ni1": {"Vzz_1e21_V_per_m2": -0.33, "asymmetry": 0.0, "isotope": "61Ni", "quadrupole_coupling_size_MHz": 1.3, "highest_NQR_line_MHz": 0.65}, "Ni2": {"Vzz_1e21_V_per_m2": -0.16, "asymmetry": 0.0, "isotope": "61Ni", "quadrupole_coupling_size_MHz": 0.643, "highest_NQR_line_MHz": 0.321}, "Ni3": {"Vzz_1e21_V_per_m2": 1.63, "asymmetry": 0.48, "isotope": "61Ni", "quadrupole_coupling_size_MHz": 6.38, "highest_NQR_line_MHz": 3.31}, "Ru": {"Vzz_1e21_V_per_m2": -4.35, "asymmetry": 0.0, "isotope": "101Ru", "quadrupole_coupling_size_MHz": 48.4, "highest_NQR_line_MHz": 14.5}, "Ge1": {"Vzz_1e21_V_per_m2": 0.51, "asymmetry": 0.0, "Vzz_axis": "along c", "isotope": "73Ge", "quadrupole_coupling_size_MHz": 2.4, "highest_NQR_line_MHz": 0.4}, "Ge2": {"Vzz_1e21_V_per_m2": 0.36, "asymmetry": 0.86, "Vzz_axis": "at right angles to c", "isotope": "73Ge", "quadrupole_coupling_size_MHz": 1.7, "highest_NQR_line_MHz": 0.265}}}, "ground_state": {"method": "r²SCAN", "program": "our DFT code", "energy_above_hull_meV_per_atom": 52, "magnetic_order": "ferromagnetic"}, "notes_on_the_results": {"notes": ["At Ge1, a coarser mesh of k-points changes the gradient by 11%.", "By Löwdin's projections, Ge1's p orbital along the axis of Vzz holds 1.08 electrons, and the two across it 1.08 each on average; Ge2's p orbital along the axis of Vzz holds 1.11 electrons, and the two across it 1.10 each on average. These counts move charge from anions to cations, so they compare only between sites with like neighbours, and to about 0.03 electron. In our tests an imbalance of under 0.2 electron followed the gradient poorly.", "The gradient at Ni1, Ni2 and Ni3 is less sure than the known error says. In our repeats of gradients over 0.3 × 10²¹ V/m² that passed our other checks, our DFT code's and VASP's sizes differed by over a quarter at 17 of 48 sites of Ni and 12 of 44 of Ir, against 4% of all others.", "At Y, Ni1, Ni2, Ni3 and Ru, a coarser mesh of k-points may change the gradient by up to a quarter, or by 0.04 × 10²¹ V/m² where it is small.", "Where the asymmetry is near 1, Vzz's sign and axis say little.", "The remaining notes are on the crystal's structure and ground state.", "The ground state leaves out spin–orbit coupling, which is strong on Ru, and can change or remove the moments, and with them the order and any gap."]}, "run_times": {"this_property": ["Our DFT code, r²SCAN single point with electric field gradients, 2 runs (10 atoms, spin-polarised): 1.9 min (1,152 k-points) and 3.5 min (2,560 k-points) on 16 vCPUs (AMD EPYC).", "Our DFT code, r²SCAN single point (10 atoms, 648 k-points, spin-polarised): 62 s on 16 vCPUs (AMD EPYC).", "Together these used 1.7 vCPU-hours."]}}